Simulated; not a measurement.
{"formula": "Zr2AgIn", "space_group": "I4/mmm", "property": "relaxed structure and formation energy", "method": {"name": "r²SCAN", "program": "dft", "known_error": "On alloys and other crystals with few anions or none in our tests, it missed measured formation enthalpies by 0.05 eV per atom and volumes by 1.5% on average. Its competing phases and elements may have used any of our builds. Put on one zero, their energies agreed within 0.13 meV per atom in nine of ten, but about one magnetic run in fifty ended in another state."}, "notes": ["A learned potential took the relaxation's first steps, and DFT finished it. No distortion of lower symmetry was looked for, except any that an order of spins or orbitals brings, so the crystal may be unstable against one.", "The hull is built from a list of measured and predicted phases of these elements, in the same method. Most of those were relaxed by a learned potential and then loosely by DFT, which in a few left the potential's cell as it was.", "In our tests the cohesive energies of 22 transition metals missed by 0.4 eV per atom on average, and a compound carries its elements' errors in proportion.", "The states at the Fermi level are averaged over about 0.1 eV.", "The formation energy is relative to ω-Zr (lower in r²SCAN than its usual form), fcc Ag and tetragonal In.", "Our list of phases has no other structure of this formula, so none was compared."], "caution": "Some of these results are doubtful; see the notes after them.", "structure": {"cell": {"a": 4.428, "c": 8.577}, "sites": [["Zr", "4d", 0, 0.5, 0.25], ["Ag", "2a", 0, 0, 0], ["In", "2b", 0, 0, 0.5]], "relaxed_in": "r²SCAN", "before_relaxation": {"source": "a calculated one from the Alexandria database", "space_group": "I4/mmm", "cell": {"a": 4.419, "c": 8.654}, "sites": [["Zr", "4d", 0, 0.5, 0.25], ["Ag", "2a", 0, 0, 0], ["In", "2b", 0, 0, 0.5]]}}, "values": {"formation_energy_eV_per_atom": -0.227, "energy_above_hull_meV_per_atom": 52, "cohesive_energy_eV_per_atom": 4.39, "band_gap_eV": 0.0, "states_at_fermi_level_per_eV_per_atom": 0.62, "unenhanced_sommerfeld_coefficient_mJ_per_K2_per_mol_of_atoms": 1.46, "density_g_per_cm3": 8.0, "volume_Å3_per_atom": 21.03, "magnetic_order": "antiferromagnetic", "kind_of_order_is_decided_in_this_method": false, "net_moment_μB_per_formula_unit": 0.0, "dimensions_of_bonding": 3, "is_polar": false, "nearest_neighbours_Å": {"Zr–Ag": 3.08, "Zr–In": 3.08}, "neighbours": {"Zr": "4 Ag at 3.08 Å, 4 In at 3.08 Å and 4 Zr at 3.13 Å [cuboctahedron]", "Ag": "8 Zr at 3.08 Å and 4 In at 3.13 Å [cuboctahedron]", "In": "8 Zr at 3.08 Å and 4 Ag at 3.13 Å [cuboctahedron]"}, "lowest_mixture_of_other_formulas": [{"formula": "ZrAg", "space_group": "P4/nmm", "share_of_atoms": 0.5, "formation_energy_eV_per_atom": -0.123, "structure_is_from": "the Materials Project"}, {"formula": "ZrIn", "space_group": "P4/mmm", "share_of_atoms": 0.5, "formation_energy_eV_per_atom": -0.434, "structure_is_from": "the Materials Project"}], "energy_above_that_mixture_meV_per_atom": 52}, "notes_on_the_results": {"notes": ["The magnetic order is undecided, since the lowest states are too close to rank with confidence. DFT often gives a metal weak moments that the real one lacks, so this one's may not be real."]}, "run_times": {"relaxation_and_ground_state": ["The learned potential PET-MAD, first guess at the structure, which DFT may not use (4 atoms): 13 s on 4 vCPUs (AMD EPYC).", "r²SCAN single point, 11 runs: from 6 s (4 atoms, 400 k-points, light settings) to 21 s (8 atoms, 216 k-points, spin-polarised, light settings) on 4 vCPUs (AMD EPYC), summing to 2.1 min.", "r²SCAN single point, 5 runs (spin-polarised): from 10 s (8 atoms, 256 k-points, light settings) to 53 s (8 atoms, 1,600 k-points) on 16 vCPUs (AMD EPYC), summing to 1.9 min.", "r²SCAN relaxation, 2 runs (4 atoms, 432 k-points, spin-polarised): 17 s (5 steps) and 20 s (4 steps) on 4 vCPUs (AMD EPYC).", "r²SCAN relaxation, 4 runs (spin-polarised): from 22 s (8 atoms, 240 k-points, 5 steps) to 45 s (8 atoms, 1,600 k-points, 5 steps) on 16 vCPUs (AMD EPYC), summing to 2.0 min.", "r²SCAN single point (8 atoms, 196 k-points, spin-polarised, light settings): 19 s on 4 vCPUs (AMD EPYC).", "r²SCAN single point with band energies (8 atoms, 1,600 k-points, bands at 144 k-points, spin-polarised): 47 s on 16 vCPUs (AMD EPYC).", "Together these used 90 vCPU-minutes."]}}